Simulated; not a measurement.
{"formula": "Sb2Se3", "space_group": "Pnma", "property": "the electronic and static permittivities, Born charges and optical vibrations at Γ", "method": {"name": "the dielectric response, starting from the crystal as relaxed in r²SCAN+D4", "program": "our DFT code", "run_in": "r²SCAN+D4", "as_run": ["Our DFT code calculated the response to a field by perturbation theory in r²SCAN, and the vibrations at Γ from displacements in r²SCAN+D4, for the relaxed crystal."], "by_quantity": ["birefringence: r²SCAN, of the electrons alone, at long wavelengths; in size", "electronic permittivity: r²SCAN", "refractive index: r²SCAN, of the electrons alone, at long wavelengths"], "in_general": "Perturbation theory gives the electronic permittivity and, except in most magnets, the Born charges. Where it can't take the ground state's functional, another stands in. Harmonic vibrations give the ions' part. Against measurements, r²SCAN's electronic permittivity was typically 5% off (HSE06's 2%), at worst 31% high or 66% low, and the top frequency 3%. Across 120 crystals, r²SCAN's static permittivity was typically 4% off below 20, and 21% above. Our DFT code gives the electrons' response and force constants. A repeat uses VASP. Our own scripts take slopes where runs give only forces or Berry phases, impose symmetry and sum rules, find the modes, and apply Gonze and Lee's formulas.", "caveats": ["In our tests r²SCAN's ε∞ was 7% above measurement in GaAs, but 29% in Cu₂O, whose band edge has d states."]}, "notes": ["Our DFT code calculated the response to a field by perturbation theory in r²SCAN, and the vibrations at Γ from displacements in r²SCAN+D4, for the relaxed crystal."], "caution": "Some of these results are doubtful; see the notes after them.", "values": {"electronic_permittivity": "14.51 (in r²SCAN)", "static_permittivity": 69.5, "refractive_index": "3.81 (in r²SCAN)", "birefringence": "1.123 (in r²SCAN)", "lowest_optical_vibration_at_Γ_in_cm⁻¹": 17, "highest_vibration_at_Γ_without_the_longitudinal_shift_in_cm⁻¹": 232, "highest_vibration_at_Γ_with_the_longitudinal_shift_in_cm⁻¹": 232}, "structure": {"cell": {"a": 12.098, "b": 3.989, "c": 11.634}, "sites": [["Sb", "4c", 0.0322, 0.25, 0.1709], ["Sb", "4c", 0.3565, 0.25, 0.962], ["Se", "4c", 0.0524, 0.25, 0.6282], ["Se", "4c", 0.2094, 0.25, 0.3071], ["Se", "4c", 0.372, 0.25, 0.5541]], "relaxed_in": "r²SCAN+D4", "starting_structure": "a measured one from the Crystallography Open Database"}, "notes_on_the_results": {"notes": ["Electronic permittivity ε∞, with the ions held: 9.46 along a, 17.63 along b and 16.46 along c, with a mean of 14.51. Well below the gap and above the vibrations, the mean gives a refractive index of 3.810, and the birefringence is 1.123. In r²SCAN, whose gaps are usually too narrow, the least direct gap is only 1.17 eV, so the index and the figures that follow from it may be too large. In our tests r²SCAN's ε∞ was 7% above measurement in GaAs, but 29% in Cu₂O, whose band edge has d states.", "Born charges in e, as means over directions: Sb1 +4.64 (principal values +1.62, +5.42 and +6.89), Sb2 +4.53 (principal values +2.23, +4.27 and +7.10), Se1 −3.14 (principal values −4.20, −3.95 and −1.28), Se2 −2.79 (principal values −3.93, −3.40 and −1.05), Se3 −3.24 (principal values −4.64, −3.87 and −1.21).", "Static permittivity, with the ions free and the cell held: 12.3 along a, 98.0 along b and 98.3 along c, with a mean of 69.5. Of the 55.0 that the ions add to the mean, 16.7 comes from the vibration at 81 cm⁻¹ (kinetic energy 61% Se and 39% Sb), 13.5 from that at 63 cm⁻¹ (60% Sb and 40% Se) and 10.8 from that at 35 cm⁻¹ (53% Sb and 47% Se). The lowest vibration that adds 0.1 or more is at 29 cm⁻¹ (51% Sb and 49% Se), and adds 0.11. The polar vibrations' mean frequency, weighted by what each adds and taken over inverse squares, is 53 cm⁻¹.", "Optical vibrations at Γ, without the longitudinal shift, run from 17 to 232 cm⁻¹, and number 57. The lowest one's kinetic energy is 58% Sb and 42% Se, and the highest one's 58% Se and 42% Sb. With the field that a long polar wave brings, the highest frequency in any direction is 232 cm⁻¹.", "The lowest frequency is too near zero to tell whether the crystal would distort, since for such a vibration a real one under 20 cm⁻¹ can't be told from an imaginary one."], "on_the_method": {"caveats": ["In r²SCAN, whose gaps are usually too narrow, the least direct gap is only 1.17 eV, so the index and the figures that follow from it may be too large.", "The lowest frequency is too near zero to tell whether the crystal would distort, since for such a vibration a real one under 20 cm⁻¹ can't be told from an imaginary one."]}}, "run_times": {"this_calculation": ["Our DFT code, r²SCAN+D4 finite-difference Γ-point phonons with their ground state, 2 runs (20 atoms): 7.1 min (40 k-points) and 19 min (162 k-points) on 16 vCPUs (Intel Xeon).", "Our DFT code, r²SCAN DFPT permittivity and Born charges with their ground state (20 atoms, 40 k-points, 960-point k-mesh for the field's response in a reduced basis): 14 min on 16 vCPUs (AMD EPYC).", "Together these used 10 vCPU-hours."]}}